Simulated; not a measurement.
{"formula": "BaTeS2", "space_group": "Imm2", "property": "spin–orbit splittings at the band edges", "method": {"name": "r²SCAN with spin–orbit coupling", "program": "dft", "known_error": "In our tests on 11 semiconductors with no atom heavier than tellurium, r²SCAN's split-off energies were typically 5% under the measured ones (in Carrier and Wei, arXiv:cond-mat/0403409), while its gaps are usually too narrow, and its spin splittings have had only one test against measurement (Sakano et al., arXiv:1205.3005)."}, "notes": ["The bands, and so the gap, were made self-consistent with spin–orbit coupling, with no atom moved.", "Coordinates of k are in the reciprocal axes of the conventional cell.", "The remaining notes are on the crystal's structure and ground state.", "Without spin–orbit coupling, a narrow gap in r²SCAN+rVV10 of a compound of Sb, Te, Hg or Tl can be too wide as well as too narrow."], "caution": "The crystal's structure or ground state is in some doubt; see the notes after the results.", "structure": {"cell": {"a": 5.018, "b": 8.851, "c": 5.477}, "sites": [["Ba", "2a", 0, 0, 0], ["Te", "2b", 0, 0.5, 0.0164], ["S", "4d", 0, 0.3016, 0.3168]], "relaxed_in": "r²SCAN+rVV10", "starting_structure": "a calculated one from the Alexandria database"}, "values": {"r²SCAN_gap_without_the_coupling_eV": 1.12, "r²SCAN_gap_with_the_coupling_eV": 1.07, "valence_top_at": "near k = (0.01, 1, 0)", "conduction_bottom_at": "near k = (0, 0.44, 0)", "valence_spin_splitting_meV": 12, "valence_spin_splitting_coefficient_α_eV_Å": 0.34, "conduction_spin_splitting_meV": 160}, "ground_state": {"method": "r²SCAN+rVV10", "program": "dft", "energy_above_hull_meV_per_atom": 62, "magnetic_order": "none"}, "notes_on_the_results": {"notes": ["Without the coupling, neither edge is a threefold level that lies clear of the other bands, so no split-off energy is given.", "Spins at the valence edge: the band's two branches lie 12 meV apart. The edge lies 0.017 Å⁻¹ from the zone-boundary point k = (0, 1, 0), where time reversal makes them meet, and 2.5 meV higher than the band there. Near that point they part by 2αk, with a linear coefficient α of 0.34 eV Å along [1 0 0] and next to nothing across it. The spins keep mostly to one axis, along [0 1 0]. Their component along it makes up 100% of their squared length, with each direction of k weighted by its splitting squared. Rashba's pattern makes up 51% of the spins' squared length, with the same weights.", "Spins at the conduction edge: the band's two branches lie 163 meV apart, with their spins along [1 0 0]. The edge is a valley away from the k-points at which time reversal makes them meet, so it has no linear coefficient. Of such points the band comes nearest to the edge at the zone-boundary point k = (0, 1, 0), 228 meV higher, near which its branches part by 2αk, with α of 0.45 eV Å along [0 1 0], 0.29 along [1 0 0], and next to nothing at right angles to both.", "The remaining notes are on the crystal's structure and ground state.", "The crystal's relaxation moved far from the starting structure.", "The crystal's relaxation began in space group Cm with 4 atoms in the primitive cell, and ended within 0.03 Å of the higher symmetry of space group Imm2."]}, "run_times": {"this_property": ["r²SCAN single point, 2 runs (4 atoms): 5 s (72 k-points) and 13 s (300 k-points) on 4 vCPUs (AMD EPYC).", "r²SCAN single point with band energies, 3 runs (4 atoms, 72 k-points): from 7 s (bands at 15 k-points) to 24 s (bands at 147 k-points) on 4 vCPUs (AMD EPYC), summing to 42 s.", "r²SCAN+SOC single point with band energies (4 atoms, 72 k-points, with a search for the band edges over many further k-points): 14 s on 16 vCPUs (AMD EPYC).", "Together these used 7.7 vCPU-minutes."]}}